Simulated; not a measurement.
{"formula": "La3BiMn8O20", "space_group": "Pm", "property": "Bader charges", "method": {"name": "r²SCAN+U (U = 1.7 eV on Mn), with Bader's analysis of the density", "program": "our DFT code", "known_error": "In our tests on over 100 crystals, our DFT code's and VASP's mean charges of an element differed by 0.01 e in the median, and by about 0.3 e at most, in perchlorates, where our DFT code's match a calculation with all the electrons."}, "notes": ["Sites are numbered by element in the order of the structure's list, and are given only where an element's atoms differ by 0.05 e or more.", "A Bader charge is not an oxidation state: in a salt it's usually smaller, and in an alloy it also counts how the atoms share the space.", "Our own script averages the atoms' charges, and gives any maximum of the density on a bond between two like atoms of a non-metal or metalloid to those atoms.", "The values leave out spin–orbit coupling.", "The remaining notes are on the crystal's structure and ground state.", "In our tests on oxides, the gap in r²SCAN with a U missed measured ones by 0.5 eV on average, and was about as often too wide as too narrow.", "r²SCAN+U can choose the wrong magnetic order, or give one to a crystal that really has none."], "structure": {"cell": {"a": 7.649, "b": 5.751, "c": 8.681, "beta": 90.16}, "sites": [["La", "1a", 0, 0, 0], ["La", "1a", 0.2107, 0, 0.4955], ["La", "1a", 0.5034, 0, 0.841], ["Bi", "1a", 0.7033, 0, 0.3417], ["Mn", "1b", 0.2688, 0.5, 0.8174], ["Mn", "1b", 0.452, 0.5, 0.5209], ["Mn", "1b", 0.7678, 0.5, 0.0206], ["Mn", "1b", 0.943, 0.5, 0.3202], ["Mn", "2c", 0.3607, 0.2591, 0.1686], ["Mn", "2c", 0.8583, 0.2593, 0.6686], ["O", "1a", 0.0103, 0, 0.7206], ["O", "1a", 0.2086, 0, 0.2198], ["O", "1a", 0.5153, 0, 0.1195], ["O", "1a", 0.7051, 0, 0.6151], ["O", "1b", 0.0077, 0.5, 0.7325], ["O", "1b", 0.2111, 0.5, 0.234], ["O", "1b", 0.5101, 0.5, 0.1055], ["O", "1b", 0.7088, 0.5, 0.6073], ["O", "2c", 0.263, 0.2524, 0.9643], ["O", "2c", 0.3581, 0.2821, 0.6676], ["O", "2c", 0.4632, 0.2506, 0.3734], ["O", "2c", 0.7618, 0.2518, 0.8741], ["O", "2c", 0.8554, 0.282, 0.1708], ["O", "2c", 0.955, 0.2537, 0.4657]], "relaxed_in": "r²SCAN+U (U = 1.7 eV on Mn)", "starting_structure": "a calculated one from the Materials Project"}, "values": {"mean_charges_e": {"La": 2.21, "Bi": 2.04, "Mn": 1.9, "O": -1.19}, "charges_of_unlike_sites_e": {"Mn1": 1.81, "Mn2": 1.81, "Mn3": 1.81, "Mn4": 1.82, "Mn5": 1.99, "Mn6": 2.0, "O1": -1.19, "O2": -1.2, "O3": -1.19, "O4": -1.18, "O5": -1.13, "O6": -1.13, "O7": -1.12, "O8": -1.13, "O9": -1.21, "O10": -1.25, "O11": -1.2, "O12": -1.22, "O13": -1.23, "O14": -1.2}, "mean_basin_volumes_Å3": {"La": 17.3, "Bi": 16.5, "Mn": 8.0, "O": 12.5}}, "ground_state": {"method": "r²SCAN+U", "program": "our DFT code", "energy_above_hull_meV_per_atom": 0, "magnetic_order": "antiferromagnetic"}, "run_times": {"this_property": ["Our DFT code, r²SCAN+U single point with Bader charges (64 atoms, 60 k-points, spin-polarised): 8.7 min on 16 vCPUs (AMD EPYC)."]}}